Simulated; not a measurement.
{"title": "H* + H* → H₂(g), at neighbouring atoms of two dimers in one row (Ge–H and Ge–H) on Ge(001)-2×1, strained by −3.0% in its plane", "sort": "recombinative desorption", "process": "epitaxy on Ge from the vapour, or its doping, pretreatment or contamination", "equation": "H* + H* → H₂(g)", "surface": "Ge(001)-2×1, strained by −3.0% in its plane: rows of dimers, eight to a cell. It is clean but for the reacting site. The site is neighbouring atoms of two dimers in one row (Ge and Ge), which each bear H. In the equation, * marks a group on the surface.", "series": [{"series": "recombinative desorption, as the strain changes (reaction: H* + H* → H₂(g); crystal: Ge; face: (001)-2×1; cover of the other sites: none; at neighbouring atoms of two dimers in one row (Ge–H and Ge–H))", "what_changes": "the strain", "here": "strained by −3.0% in its plane"}, {"series": "recombinative desorption, as the crystal changes (reaction: H* + H* → H₂(g); face: (001)-2×1; cover of the other sites: none; site: neighbouring atoms of two dimers in one row; strain: strained by −3.0% in its plane)", "what_changes": "the crystal", "here": "Ge, at neighbouring atoms of two dimers in one row (Ge–H and Ge–H)"}, {"series": "recombinative desorption, as the site changes (reaction: H* + H* → H₂(g); crystal: Ge; face: (001)-2×1; cover of the other sites: none; strain: strained by −3.0% in its plane)", "what_changes": "the site", "here": "at neighbouring atoms of two dimers in one row (Ge–H and Ge–H)"}, {"series": "recombinative desorption, as the reaction changes (crystal: Ge; face: (001)-2×1; cover of the other sites: none; site: neighbouring atoms of two dimers in one row; strain: strained by −3.0% in its plane)", "what_changes": "the reaction", "here": "H* + H* → H₂(g), at neighbouring atoms of two dimers in one row (Ge–H and Ge–H)"}, {"series": "recombinative desorption, as the cover of the other sites changes (reaction: H* + H* → H₂(g); crystal: Ge; face: (001)-2×1; strain: strained by −3.0% in its plane; at neighbouring atoms of two dimers in one row (Ge–H and Ge–H))", "what_changes": "the cover of the other sites", "here": "none"}], "method": {"slab": "The slab has 7 atomic layers, and was built, before its strain, at the bulk's r²SCAN+rVV10 lattice constants. Its lowest two layers are held, as is the underside's ending of H. The top's reconstruction and cover were chosen, and weren't tested against others. For this record DFT relaxed all but the 64 held atoms of the slab's 146 (Ge₁₁₂H₃₄), in a periodic cell of 15.52 by 15.52 Å at 90° (2.41 nm²) that is 25 Å high.", "dft": "Plane-wave PAW DFT in our DFT code, with a cutoff of 510 eV (around which the plane waves fade out), the single k-point (0.25, 0.25), Gaussian smearing of 0.02 eV and a dipole correction. Each gas is one molecule in a box, at the same cutoff. Structures were converged on r²SCAN+rVV10's own forces, to 0.03 eV/Å unless a doubt says otherwise, by our optimiser, in which a learned potential only chooses the next point. Each energy is then a single point with a search for lower electronic states, magnetic ones included. The values in HSE06-D3(BJ), rev-vdW-DF2 and RPBE are such single points on r²SCAN+rVV10's structures, and not those methods' own minima or saddles. RPBE has no dispersion term, so can put a state that dispersion binds, as it does a large adsorbed molecule, far too high.", "search": "Paths were searched with the potential PET-MAD (PET-MAD-S 1.6, learned from r²SCAN without spin), with D3(BJ) added. From 1 choice of reacting atoms it relaxed 95 poses with the bonds half made, tried to climb from 1 of them to saddles, and drove the bonds from 10 other starts, and found 11 paths, repeats included. One of the lowest paths was then tried in DFT. Each saddle has a negative curvature in DFT, and was followed down on both sides. A lower path, or another reaction altogether, may exist.", "zero_point_terms": "They are harmonic, from the vibrations of 9 atoms at and around the reacting bonds, with all the others held. Each is for r²SCAN+rVV10's own states, and needn't suit a method whose value is between others.", "warnings": "The optimiser's points go through the program's interface for dynamics, which can warn of a trajectory's energy whenever the search jumps to an unrelated structure. A real change of electronic state at a given structure shows against its single point, and is then listed as a doubt."}, "known_errors": ["This sort of step missed our check against measurements. Against 6 measured barriers to the desorption of H₂ from Si, Ge and diamond, and of HCl and HBr from Ge, with zero-point terms added and the lowest of our mechanisms for each, r²SCAN+rVV10 was off by 0.33 eV on average (15% of their mean size), and too high in 4. On the same structures the error was 0.34 eV (15%) in HSE06-D3(BJ), 0.43 eV (19%) in rev-vdW-DF2, 0.49 eV (21%) in RPBE. Of 8 differences over 0.3 eV between those cases, r²SCAN+rVV10 had the right sign in 8, and was off by 0.63 eV (39%) on average. Most of the references rest on desorption peaks with an assumed prefactor, and are uncertain by about 15%. The largest misses, on diamond, are each for one mechanism. ", "In 94 random steps of this kind, a second search with two to four times the tries found a path more than 0.1 eV lower, or one with no barrier, in 6, where barriers averaged 1.0 eV. Six slower ones hadn't ended, and neither search can find a mechanism that wasn't among its routes.", "On our structures, mostly of non-metals, VASP's single points repeated 133 of r²SCAN+rVV10's barriers to 0.008 eV on average (1% of their mean size), and 159 reaction energies to 0.012 eV (1%). A finer k-mesh moved such values by under 0.01 eV on average (under 1%), and by 0.17 eV at most.", "Energies are electronic ones, extrapolated to no smearing, with no zero-point, thermal or entropy terms and no spin–orbit coupling. They hold for this slab and coverage, and the slab's size wasn't varied for this case."], "doubts": ["Some of these results are doubtful; see the notes after them."], "reacting_bonds": {"site_and_mechanism": "the two groups join and leave", "bonds_to_form": ["H145–H146"], "bonds_to_break": ["Ge11–H145", "Ge15–H146"]}, "outcome": "One saddle was found on the path.", "values": [{"quantity": "barrier", "definition": "The energy of the saddle less that of the surface before the step. The path itself starts 0.20 eV above the latter, and no barrier between those two was calculated.", "eV": {"r²SCAN+rVV10": 1.82, "HSE06-D3(BJ)": 1.97, "rev-vdW-DF2": 0.95, "RPBE": 0.92}, "agreement": "The slab's 3 methods with dispersion span 1.02 eV, or 56% of r²SCAN+rVV10's value.", "zero_point_term_to_add_eV": {"r²SCAN+rVV10": -0.08}}, {"quantity": "reverse barrier", "definition": "The energy of the saddle less that of the path's end.", "eV": {"r²SCAN+rVV10": 0.78, "HSE06-D3(BJ)": 1.01, "rev-vdW-DF2": 0.52, "RPBE": 0.56}, "agreement": "The slab's 3 methods with dispersion span 0.49 eV, or 63% of r²SCAN+rVV10's value.", "zero_point_term_to_add_eV": {"r²SCAN+rVV10": 0.02}}, {"quantity": "reaction energy", "definition": "The energy of the products apart less that of the surface before the step. It's negative where the step releases energy. The surface after is the lowest of 3 relaxed forms.", "eV": {"r²SCAN+rVV10": 0.83, "HSE06-D3(BJ)": 0.72, "rev-vdW-DF2": 0.27, "RPBE": 0.12}, "agreement": "The slab's 3 methods with dispersion agree on the sign, and span 0.56 eV, or 67% of r²SCAN+rVV10's value. RPBE, without dispersion, has the same sign as r²SCAN+rVV10.", "zero_point_term_to_add_eV": {"r²SCAN+rVV10": -0.13}}, {"quantity": "reaction energy before anything leaves", "definition": "The energy of the path's end less that of the surface before the step.", "eV": null, "withheld_because": ["At the path's end three neighbouring dimers tilt alike, unlike those of the surface after the step."]}, {"quantity": "desorption energy of what leaves", "definition": "The energy of the products apart less that of the path's end. It includes the surface's relaxation afterwards, and no barrier to it was searched for.", "eV": null, "withheld_because": ["At the path's end three neighbouring dimers tilt alike, unlike those of the surface after the step."]}], "rate_constants": {"about": "log₁₀ of rates in s⁻¹ over one saddle at one site, by harmonic transition-state theory. Each takes its method's energies, and r²SCAN+rVV10's quantum vibrations of the atoms that the zero-point terms cover, with those under 50 cm⁻¹ raised to that. The spread is that of the methods with dispersion. It isn't the whole error, since tunnelling, other paths, anharmonic motion and the other atoms' entropy are left out. None is given where a barrier is too low for the theory, or from a molecule that the method binds by under 3kT. They haven't been checked against measurements, and aren't rates of growth or etching.", "tables": [{"of": "From the surface before the step over the saddle.", "rates": [{"celsius": 300, "log10_per_second": {"r²SCAN+rVV10": -1.6, "HSE06-D3(BJ)": -2.9, "rev-vdW-DF2": 6.1, "RPBE": 6.4}, "spread_in_decades": 9.0}, {"celsius": 400, "log10_per_second": {"r²SCAN+rVV10": 0.8, "HSE06-D3(BJ)": -0.4, "rev-vdW-DF2": 7.3, "RPBE": 7.5}, "spread_in_decades": 7.7}, {"celsius": 500, "log10_per_second": {"r²SCAN+rVV10": 2.5, "HSE06-D3(BJ)": 1.5, "rev-vdW-DF2": 8.2, "RPBE": 8.4}, "spread_in_decades": 6.7}]}]}, "notes": ["HSE06-D3(BJ)'s values are less sure, since the program warned of the saddle (gap may close)."], "states": {"about": "All of these are r²SCAN+rVV10's, unless a key names another method. An atom's number is its place in the cell, and a bonded neighbour is any atom within about 1.3 times the sum of the covalent radii, which at a saddle can be a mere contact. Energies count from the surface before the step, with any arriving gas far away. An imaginary wavenumber is from DFT's curvature along a direction that the optimiser's model gave, so its size is a lower limit. Stiff vibrations are the harmonic ones above 1300 cm⁻¹, of the atoms around the reacting bonds alone. Bader's charges are left out where their basins were doubtful, and on a slab with covalent bonds between like atoms, where their signs can mislead. Löwdin's are on another scale, and are too positive by the electrons that their orbitals miss, as their mean shows. Atoms' moments are Hirshfeld's. A slab's gap and edges are those of the whole thin slab at its k-points, surface states and underside included, so they aren't the material's own. Those points omit Γ, so they can overstate even the slab's gap, and serve only to compare states. Where a molecule has no bound empty level, its LUMO is a state of its box. The dipole is the whole cell's, and is positive where its positive end is on top.", "in_order": [{"state": "the surface before the step", "is": "a minimum", "energy_eV": 0.0, "lengths_Å": {"H145–H146": 3.93, "Ge11–H145": 1.54, "Ge15–H146": 1.54}, "stiff_vibrations_per_cm": [2053, 2059], "bonded_neighbours_Å": {"Ge11": "H145 1.54, Ge23 2.42, Ge27 2.42, Ge12 2.50", "Ge15": "H146 1.54, Ge27 2.42, Ge31 2.42, Ge16 2.51", "H145": "Ge11 1.54", "H146": "Ge15 1.54"}, "loewdin_charges_e": {"Ge11": 0.11, "Ge15": 0.1, "H145": -0.01, "H146": -0.01, "mean of all atoms": 0.03}, "moments_muB": {"cell": 0.0, "Ge12": 0.5, "Ge16": -0.49}, "gap_eV": {"r²SCAN+rVV10": 0.67, "HSE06-D3(BJ)": 1.0}, "band_edges_from_the_vacuum_eV": {"r²SCAN+rVV10": {"highest_filled": -5.0, "lowest_empty": -4.32}, "HSE06-D3(BJ)": {"highest_filled": -5.1, "lowest_empty": -4.1}}, "dipole_e_Å": -0.06}, {"state": "the path's start", "is": "a minimum", "energy_eV": 0.2, "lengths_Å": {"H145–H146": 3.85, "Ge11–H145": 1.54, "Ge15–H146": 1.54}}, {"state": "the saddle", "is": "a saddle", "energy_eV": 1.82, "lengths_Å": {"H145–H146": 0.86, "Ge11–H145": 2.06, "Ge15–H146": 2.06}, "angles_deg": {"Ge11–H145–H146": 131, "Ge15–H146–H145": 132}, "imaginary_wavenumber_per_cm": 118, "stiff_vibrations_per_cm": [2436], "bonded_neighbours_Å": {"Ge11": "Ge27 2.46, Ge23 2.50, Ge12 2.56", "Ge15": "Ge27 2.44, Ge31 2.49, Ge16 2.55", "H145": "H146 0.86", "H146": "H145 0.86"}, "loewdin_charges_e": {"Ge11": 0.05, "Ge15": 0.05, "H145": 0.02, "H146": 0.02, "mean of all atoms": 0.03}, "gap_eV": {"r²SCAN+rVV10": 0.27, "HSE06-D3(BJ)": 0.45}, "dipole_e_Å": -0.2}, {"state": "the path's end", "is": "a minimum", "energy_eV": 1.04, "lengths_Å": {"H145–H146": 0.74, "Ge11–H145": 3.54, "Ge15–H146": 3.49}, "stiff_vibrations_per_cm": [4394], "bonded_neighbours_Å": {"Ge11": "Ge23 2.42, Ge27 2.42, Ge12 2.46", "Ge15": "Ge27 2.41, Ge31 2.41, Ge16 2.49", "H145": "H146 0.74", "H146": "H145 0.74"}, "loewdin_charges_e": {"Ge11": 0.22, "Ge15": 0.22, "H145": 0.04, "H146": 0.04, "mean of all atoms": 0.03}, "gap_eV": {"r²SCAN+rVV10": 0.71, "HSE06-D3(BJ)": 1.07}, "dipole_e_Å": -0.1}, {"state": "the surface after the step", "is": "a minimum", "bonded_neighbours_Å": {"Ge11": "Ge27 2.41, Ge23 2.41, Ge12 2.52", "Ge15": "Ge31 2.50, Ge27 2.50, Ge16 2.52"}, "loewdin_charges_e": {"Ge11": 0.21, "Ge15": -0.09, "mean of all atoms": 0.03}, "gap_eV": {"r²SCAN+rVV10": 0.78, "HSE06-D3(BJ)": 1.16}, "band_edges_from_the_vacuum_eV": {"r²SCAN+rVV10": {"highest_filled": -5.02, "lowest_empty": -4.24}, "HSE06-D3(BJ)": {"highest_filled": -5.13, "lowest_empty": -3.97}}, "dipole_e_Å": -0.09}, {"state": "the leaving gas", "is": "a molecule of H₂", "lengths_Å": {"H145–H146": 0.74}, "stiff_vibrations_per_cm": [4433], "bonded_neighbours_Å": {"H145": "H146 0.74", "H146": "H145 0.74"}, "loewdin_charges_e": {"H145": 0.04, "H146": 0.04, "mean of all atoms": 0.04}, "homo_lumo_gap_eV": {"r²SCAN+rVV10": 10.91, "HSE06-D3(BJ)": 11.49}}]}, "structures": {"about": "Positions in Å of the reacting groups and the atoms that hold them, with the vacuum along +z. The slab is periodic in its plane, so two bonded atoms may be printed a cell apart. The minima and saddles are r²SCAN+rVV10's.", "the path's start": "Ge11 8.62 7.77 15.63; Ge12 11.12 7.81 16.05; Ge15 8.58 11.63 15.62; Ge16 11.08 11.56 16.05; Ge23 7.85 5.89 14.25; Ge27 7.90 9.69 14.27; Ge31 7.88 13.60 14.32; H145 7.78 7.75 16.93; H146 7.78 11.60 16.94", "the saddle": "Ge11 8.67 7.91 15.62; Ge12 11.18 7.83 16.04; Ge15 8.62 11.52 15.54; Ge16 11.11 11.55 16.05; Ge23 7.86 5.94 14.31; Ge27 7.84 9.69 14.13; Ge31 7.87 13.58 14.37; H145 8.07 9.31 17.01; H146 8.07 10.16 17.00", "the path's end": "Ge11 8.96 7.76 15.16; Ge12 11.30 7.76 15.93; Ge15 8.85 11.69 15.15; Ge16 11.20 11.60 15.97; Ge23 7.82 5.81 14.27; Ge27 7.82 9.70 14.28; Ge31 7.84 13.72 14.31; H145 8.87 9.40 18.29; H146 8.86 10.15 18.28"}, "notes_on_the_results": {"doubts": ["A further relaxation, which began with an unpaired electron on each lone dangling bond, lowered the surface before the step by 0.20 eV in r²SCAN+rVV10, and the values use that form. The way to it wasn't calculated, and any other state with two such bonds may be too high by about as much.", "The products apart lie below the path's end, so the surface or the molecule has rearranged, and the desorption energy is no plain binding energy."]}, "run_times": ["relaxations with the learned potential PET-MAD and D3(BJ) (146 atoms): 39 s on 8 vCPUs (Intel Xeon).", "r²SCAN+rVV10 relaxation in our DFT code, with the learned potential PET-MAD choosing the steps, 7 runs (144 to 148 atoms): 98 to 340 s each on 16 vCPUs (AMD EPYC, Intel Xeon, Intel Xeon Platinum 8375C).", "r²SCAN+rVV10 single point in our DFT code, with a search for lower electronic states, 10 runs (144 to 146 atoms): 153 to 1,663 s each on 16 vCPUs (AMD EPYC, Intel Xeon).", "search for the step's paths with the learned potential PET-MAD and D3(BJ) (146 atoms): 675 s on 16 vCPUs (AMD EPYC).", "r²SCAN+rVV10 search for saddles and their ends in our DFT code, with the learned potential PET-MAD choosing the steps (146 atoms): 1,184 s on 16 vCPUs (AMD EPYC).", "r²SCAN+rVV10 relaxation of a molecule in our DFT code, with the learned potential PET-MAD choosing the steps (2 atoms): 24 s on 8 vCPUs (Intel Xeon).", "r²SCAN+rVV10 single point of a molecule in our DFT code, with a search for lower electronic states (2 atoms): 36 s on 8 vCPUs (Intel Xeon).", "rev-vdW-DF2 single point of a molecule in our DFT code, with a search for lower electronic states (2 atoms): 20 s on 8 vCPUs (Intel Xeon).", "RPBE single point of a molecule in our DFT code, with a search for lower electronic states (2 atoms): 12 s on 8 vCPUs (Intel Xeon).", "HSE06-D3(BJ) single point of a molecule in our DFT code, with a search for lower electronic states (2 atoms): 22 s on 8 vCPUs (Intel Xeon).", "rev-vdW-DF2 single point in our DFT code, with a search for lower electronic states (146 atoms): 932 s on 16 vCPUs (Intel Xeon).", "RPBE single point in our DFT code, with a search for lower electronic states (146 atoms): 314 s on 16 vCPUs (AMD EPYC).", "HSE06-D3(BJ) single point in our DFT code, with a search for lower electronic states (146 atoms): 1,607 s on 32 vCPUs (AMD EPYC 9755).", "rev-vdW-DF2 single points on 3 structures in our DFT code, with a search for lower electronic states (146 atoms): 953 s on 16 vCPUs (Intel Xeon).", "RPBE single points on 3 structures in our DFT code, with a search for lower electronic states (146 atoms): 468 s on 16 vCPUs (Intel Xeon).", "a run of our DFT code that needed more memory (144 atoms): 899 s on 16 vCPUs (Intel Xeon).", "HSE06-D3(BJ) single points on 3 structures in our DFT code, with a search for lower electronic states (146 atoms): 9,301 s on 32 vCPUs (Intel Xeon).", "r²SCAN+rVV10 force constants by finite differences in our DFT code, 4 runs (144 to 146 atoms): 1,259 to 13,276 s each on 16 vCPUs (AMD EPYC, Intel Xeon).", "r²SCAN+rVV10 force constants by finite differences in our DFT code (2 atoms): 55 s on 8 vCPUs (Intel Xeon)."]}